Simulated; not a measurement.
{"formula": "Ag14ZnSn", "space_group": "Amm2", "property": "plasma frequency and Fermi velocity", "method": {"name": "r²SCAN", "program": "The DFT code and BoltzTraP2 26.3.1", "known_error": "In our tests on 28 metals, its plasma frequencies missed the measured ones by 13% in the median and were mostly too high, most of all in the magnets Fe and FeSn, at 1.7 and 2.6 times the measured."}, "notes": ["BoltzTraP2 interpolated the bands from 2272 irreducible k-points. The sums over the Fermi surface are at 300 K, without spin–orbit coupling. The plasma frequency is Drude's, unscreened. All electrons are taken to have one mean free path λ, which isn't calculated. Correlations that make electrons heavier are left out.", "The remaining notes are on the crystal's structure and ground state.", "r²SCAN puts grey tin, the reference for Sn, about 0.1 eV per atom too far below white tin, the metal (against the real difference in Mehl et al., arXiv:2010.07168). So a metal's formation energy can be about 0.1 eV too high for each Sn atom, as our fit to measured intermetallics also finds, with a wide scatter. That changes its energy above the hull only where elemental Sn is a competing phase."], "values": {"plasma_frequency_eV": 6.4, "rms_fermi_velocity_1e5_m_per_s": 9.87, "resistivity_times_mean_free_path_1e-16_ohm_m2": 13.0, "lowest_plasma_frequency_eV": 5.92, "highest_plasma_frequency_eV": 6.68, "resistivity_times_mean_free_path_along_best_axis_1e-16_ohm_m2": 11.5, "resistivity_times_mean_free_path_along_worst_axis_1e-16_ohm_m2": 15.0}, "structure": {"cell": {"a": 9.511, "b": 5.833, "c": 10.087}, "sites": [["Ag", "2a", 0, 0, 0], ["Ag", "2a", 0, 0, 0.5005], ["Ag", "4c", 0.2448, 0, 0.1665], ["Ag", "4c", 0.2513, 0, 0.6687], ["Ag", "4d", 0, 0.2487, 0.7505], ["Ag", "4e", 0.5, 0.2488, 0.0837], ["Ag", "8f", 0.2487, 0.2461, 0.9177], ["Zn", "2b", 0.5, 0, 0.8329], ["Sn", "2b", 0.5, 0, 0.3336]], "relaxed_in": "r²SCAN", "starting_structure": "a calculated one from the Alexandria database"}, "ground_state": {"method": "r²SCAN", "program": "dft", "energy_above_hull_meV_per_atom": 21, "magnetic_order": "none"}, "notes_on_the_results": {"notes": ["The plasma frequency is 6.68 eV along b, 6.57 along a and 5.92 along c, with a root mean square of 6.40. On their own k-mesh, these sums have 0.28 states per eV and atom at the Fermi level.", "The resistivity times λ is 11.5 × 10⁻¹⁶ Ω m² along b, 12.9 along a and 15.0 along c, with a harmonic mean of 13.0."]}, "run_times": {"this_property": ["r²SCAN single point with band energies, 14 runs (16 atoms, 180 k-points): from 39 s (bands at 144 k-points) to 3.6 min (bands at 455 k-points) on 16 vCPUs, summing to 21 min.", "BoltzTraP2, band interpolation and Boltzmann transport, 5 runs (16 atoms, 6 bands): from 6 s (60 irreducible k-points) to 31 s (2,272 irreducible k-points) on 4 vCPUs (AMD EPYC), summing to 73 s.", "Together these used 5.7 vCPU-hours."]}}